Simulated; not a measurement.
{"formula": "FeRhSe2", "space_group": "P-4m2", "property": "magnetocrystalline anisotropy and orbital moments", "method": {"name": "r²SCAN with spin–orbit coupling, in the projected form, by second variation, summed by tetrahedra", "program": "dft", "known_error": "On 20 ferromagnetic metals in our tests, given their measured structures and orders, it had the measured easy direction for 16 and the anisotropy constant within a factor of two for 10, but another order can reverse its sign. r²SCAN has no unique form for spins that can tilt. On 60 random magnets with small cells, in the DFT code but with smearing, older PAW data and coarser k-meshes, the spin–orbit part in its multicollinear form, which we trust less, differed from the projected form's by a median of 21%, and had the other sign for 6. In the projected form, second variation came within 10% of self-consistent runs for 56 of the 58 of those that had both."}, "notes": ["In the calculated order, spins are opposed in half of the Fe–Fe pairs at 3.75 Å and in all at 5.31 Å. The real crystal's pattern can be another.", "The anisotropy is for 0 K, and includes the dipolar energy. We haven't tested the orbital moments against measurements.", "The remaining notes are on the crystal's structure and ground state.", "Without a U, r²SCAN+rVV10 can turn an insulating sulfide or selenide with moments into a metal, as r²SCAN did GaV₄S₈ in our tests, though most such metals had no gap in HSE06 either.", "r²SCAN+rVV10 can give a metal moments that are too large, or that the real one lacks, and can choose the wrong order."], "caution": "The crystal's structure or ground state is in some doubt; see the notes after the results.", "values": {"anisotropy_constant_MJ_per_m3": 0.25, "anisotropy_energy_meV_per_magnetic_atom": 0.12, "easy_axis": "a", "hard_axis": "b", "direction_is_clear_of_the_k_point_error": true, "orbital_moments_μB": {"spins along a": {"Fe": 0.065, "Se": 0.001}, "spins along c": {"Fe": 0.031, "Se": 0.004}}}, "structure": {"cell": {"a": 3.754, "c": 5.677}, "sites": [["Fe", "1a", 0, 0, 0], ["Rh", "1b", 0.5, 0.5, 0], ["Se", "2g", 0, 0.5, 0.2775]], "relaxed_in": "r²SCAN+rVV10", "starting_structure": "a calculated one from the Alexandria database"}, "ground_state": {"method": "r²SCAN+rVV10", "program": "dft", "energy_above_hull_meV_per_atom": 142, "magnetic_order": "antiferromagnetic"}, "notes_on_the_results": {"notes": ["Spin–orbit coupling is added to the collinear state by second variation. In r²SCAN the spin moments within atomic spheres are Fe ±3.05 μB.", "The easiest direction is a. Spins along c cost 0.125 meV per magnetic atom more, and along b, the hardest, 0.222. The barrier between the first two is K = 0.249 MJ/m³, to within about 0.029 from the k-points and how they are summed. The order has less symmetry than the crystal, and this is for the domain whose spins are reversed by the shortest step along b and kept by that along a.", "In meV per magnetic atom, the energy along c less that along a is made of +0.113 from spin–orbit coupling in second variation with smearing, −0.012 from removing the smearing and +0.024 from the dipolar fields between the atoms (without a sample's shape). Half the change in each element's spin–orbit energy is Fe +0.263, Rh −0.133, Se −0.032. That splits what two elements cause together equally between them, and would add up to the first part if second order were exact.", "Orbital moments are means over a site's atoms, projected on orthogonalised (Löwdin) atomic orbitals, in second variation, and positive where parallel to the atom's spin.", "The dipolar part is summed over the spin density of the run without spin–orbit coupling. It leaves out each atom's field on itself, taking an atom to be all the points that lie nearest to it. With touching spheres as the atoms, it would be +0.023 meV per magnetic atom, in place of +0.024.", "In its projected form, r²SCAN sees the spin density only along the direction that is being tested, so a tilt of the spins away from that direction has no exchange field.", "The finest k-mesh has 2,000 points. The directions' energies are summed on it by tetrahedra, which have no smearing but converge more slowly with the k-mesh. The density, the spin and orbital moments and the elements' shares have a Gaussian smearing of 0.1 eV. The PAW data and the cutoff, of 561 eV, are the defaults of the DFT code.", "The remaining notes are on the crystal's structure and ground state.", "In its magnetic order, a distortion strains the crystal by up to 0.3% and shifts atoms by up to 0.05 Å, which is averaged out in the structure that is given."]}, "run_times": {"this_property": ["r²SCAN single point (8 atoms, 250 k-points, spin-polarised): 55 s on 4 vCPUs (Intel Xeon).", "NumPy and SciPy, dipolar sum over the spin density: 6 s on 4 vCPUs (Intel Xeon).", "r²SCAN single point with force-theorem magnetic anisotropy, continued from the converged state (8 atoms, 250 k-points, 2,000-point k-mesh for the non-self-consistent bands, spin-polarised): 6.8 min on 4 vCPUs (Intel Xeon).", "Together these used 31 vCPU-minutes."]}}